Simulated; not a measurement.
{"material": "amorphous Si₆₃Y₃₇ oxynitride with 32% N", "family": "silicate glasses and oxynitrides", "design": {"base": "Si", "second": "Y", "second_percent": 37, "third": null, "third_percent": 0, "fourth": null, "fourth_percent": 0, "nitrogen": 32}, "nominal_atomic_percent": {"N": 19.52, "O": 41.49, "Si": 24.56, "Y": 14.43}, "method": "The learned potential PET-MAD-S 1.6 cooled 6 melts of about 100 atoms (starting temperature 3800 to 4300 K) at 83 to 94 K/ps, with its pressure corrected to DFT's, to 45% of their starting temperature, and then to 300 K in a few ps. r²SCAN+rVV10 then relaxed each glass's atoms and volume at 0 K. Springs kept the hot anions from pairing. So fast a quench leaves more disorder than a real glass has, and the composition may really crystallise or unmix. VASP then calculated the cells in r²SCAN+rVV10 at one k-point, without spin. A cell counts as relaxed if no force is over 0.15 eV/Å. A learned potential proposes how the ions follow a strain or a field, and directions in which it slides are pinned. That can leave one cell's modulus a fifth too high. The moduli are Voigt's averages, an upper bound. Neighbours are counted within 1.32 times the cation's usual distance to its three nearest anions, and their means are over the cations. The mean bond length averages each kind of bond's median. The formation energy is from the elements' crystals and molecules, whose runs had their own cutoff and k-meshes, with no correction. The electrons' responses are plain r²SCAN's. The spectrum is of independent electrons on a finer mesh, with the empty bands raised by HSE06's shift. Tauc's line is fitted where α is 30,000 to 200,000 per cm, and no gap is given where it ends well below the cells' lowest transitions. The index is at 633 nm, from ε∞ in a finite field, with that spectrum's dispersion.", "check_against_measurements": {"summary": "Against measurements on dense films and bulk glasses of oxides and oxynitrides, this method's mean error, and its root-mean-square error in a change, were: density 1% low and 5% (45 cases); Young's modulus 18% low and 21% (29 cases); index 1% high and 3% (34 cases); dielectric constant κ 3% low and 37% (76 cases); Tauc gap 13% low and 23% (31 cases, and 1 with no value). Over amorphous materials of all sorts, they were 1% high and 2% for 50 bond lengths, and 1% high and 13% for 53 coordination numbers. No formation energy or thermal conductivity was compared.", "properties": {"density": {"bar": "met", "least_change_taken_as_resolved": "12%"}, "Young's modulus": {"bar": "missed, with an error in a change of 21% (23% among films), against a bar of 11% and 64% for predicting no change", "least_change_taken_as_resolved": "26%"}, "refractive index": {"bar": "missed, with an error in a change of 4.1% among films, against a bar of 3.5% and 19% for predicting no change", "least_change_taken_as_resolved": "7%"}, "dielectric constant κ": {"bar": "missed, with an error in a change of 37% (45% among films), against a bar of 15% and 90% for predicting no change", "least_change_taken_as_resolved": "45%"}, "Tauc gap": {"bar": "missed, with an error in a change of 23%, against a bar of 9% and 39% for predicting no change", "least_change_taken_as_resolved": "26%"}, "mean bond length": {"bar": "missed, with an error in a change of 2.7% among films, against a bar of 2% and 22% for predicting no change", "least_change_taken_as_resolved": "4%"}, "mean coordination number": {"bar": "missed, with an error in a change of 13% (15% among films), against a bar of 10% and 69% for predicting no change", "least_change_taken_as_resolved": "17%"}}}, "density_g_per_cm3": {"mean": 3.781, "standard_error": 0.032, "cells": 6}, "youngs_modulus_gpa": {"mean": 117.298, "standard_error": 3.89, "cells": 6}, "refractive_index": {"mean": 1.868, "standard_error": 0.006, "cells": 4}, "static_dielectric_constant": {"mean": 10.768, "standard_error": 0.602, "cells": 4}, "tauc_gap_ev": {"mean": 4.831, "standard_error": 0.068, "cells": 4}, "mean_coordination": {"mean": 4.897, "standard_error": 0.033, "cells": 6}, "mean_bond_length_angstrom": {"mean": 2.004, "standard_error": 0.007, "cells": 6}, "formation_energy_ev_per_atom": {"mean": -2.672, "standard_error": 0.013, "cells": 6}, "reuss_lower_bound_on_youngs_modulus_gpa": 107.37, "neighbours": {"N": {"Si": {"number": 2.111, "median_distance_angstrom": 1.71}, "Y": {"number": 1.436, "median_distance_angstrom": 2.408}}, "O": {"Si": {"number": 1.373, "median_distance_angstrom": 1.647}, "Y": {"number": 1.562, "median_distance_angstrom": 2.329}}, "Si": {"N": {"number": 1.68, "median_distance_angstrom": 1.71}, "O": {"number": 2.327, "median_distance_angstrom": 1.647}}, "Y": {"N": {"number": 1.931, "median_distance_angstrom": 2.408}, "O": {"number": 4.471, "median_distance_angstrom": 2.329}}}, "spectrum": {"note": "Near and below the gap it includes the defect states that so fast a quench leaves.", "photon_energy_ev": [3.8, 4.3, 4.8, 5.3, 5.8, 6.3, 6.8, 7.3, 7.8], "epsilon_2": [0.0, 0.002, 0.029, 0.19, 0.443, 0.957, 1.466, 1.968, 2.541]}, "notes_on_the_results": {"remarks": ["HSE06's highest filled and lowest empty levels at Γ, which may be a defect's, lie 4.29, 4.59, 4.68, 4.76 eV apart in the cells. It puts the six levels on each side of the gap 0.97 eV further apart, on average, than r²SCAN does.", "Tauc's line is fitted to the cells' mean r²SCAN spectrum of independent electrons, raised by that much, where α is 30,000 to 200,000 cm⁻¹. α first reaches 10,000 cm⁻¹ at 5.00 eV and 100,000 cm⁻¹ at 6.10 eV.", "The cells' own indices are 1.870, 1.884, 1.862, 1.855, and those cells' mean density is 3.749 g/cm³."]}, "run_times": ["melt and quench on the learned potential PET-MAD-S 1.6 (with VASP's single points, to correct its pressure), 6 runs (100 atoms): 6,343 to 9,828 s each on 4 vCPUs (AMD EPYC).", "r²SCAN+rVV10 relaxation in VASP, 6 runs (100 atoms): 350 to 735 s each on 16 vCPUs (AMD EPYC, Intel Xeon).", "r²SCAN response to a field in VASP, 4 runs (100 atoms): 838 to 1,908 s each on 16 vCPUs (AMD EPYC, Intel Xeon).", "r²SCAN+rVV10 force constants in VASP, 4 runs (100 atoms): 609 to 741 s each on 16 vCPUs (AMD EPYC).", "r²SCAN+rVV10 elastic constants in VASP, 6 runs (100 atoms): 901 to 1,530 s each on 16 vCPUs (AMD EPYC, Intel Xeon).", "HSE06 levels in VASP, 4 runs (100 atoms): 186 to 265 s each on 16 vCPUs (AMD EPYC).", "r²SCAN optical spectrum in VASP, 4 runs (100 atoms): 461 to 823 s each on 16 vCPUs (AMD EPYC, Intel Xeon)."]}